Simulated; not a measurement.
{"formula": "K2PaI8", "space_group": "C2/m", "property": "orbital make-up of the electronic states", "method": {"name": "r²SCAN+rVV10, with Löwdin's projections of the states", "program": "our DFT code", "known_error": "In our tests on 61 crystals, our DFT code and VASP agreed within 0.05 eV on a centre and 1 point on a share nine times in ten, but another choice of orbitals often changes a share by 10 to 60% of itself, and typically moves a centre by 0.1 eV, or by 0.3 for an early metal's d and 0.7 for a metal's p."}, "notes": ["Our DFT code projects the states on free atoms' orbitals, made orthogonal by Löwdin's method, and our own script averages over energy, so counts and shares are approximate.", "A shell's centre is the mean energy of the middle 80% of its filled states, over all its element's atoms, and its marks are the means around their 10% and 90% points. Its count includes its share of the bonds, so a formally empty shell has one too.", "Energies are from the Fermi level, and states are counted down to −12 eV, or −17 for K 3p, Pa 6d and I 5p. A shell may have gaps between its marks, so its centre is a mean and needn't be a level. Weight in a distant band can pull a mark far out, and the centre too.", "In reality the 5f states of Pa are much changed by spin–orbit coupling and by correlation, which are left out, so their figures are only a rough guide.", "Densities of states are of both spins, and are converged to about 5%, except beside narrow peaks and in dips. Those at the Fermi level are averaged over about 0.1 eV, so beside a steep edge they take in its tail.", "The empty d shell of K isn't projected on, though those of Ca, Sr and Ba are. So the other atoms' figures take in part of that weight, and can read up to about a fifth higher than they would beside one of those three.", "The rest of the states lies in shells that aren't named, such as most elements' outer s, or in no orbital, as between the atoms. Most metals' empty p shells aren't projected on, so their neighbours' counts and shares take in part of that weight.", "The d shell of Pa is wide enough to take in part of the neighbours' states, so its weight in the filled states and at the Fermi level can be too high.", "These states are calculated without spin–orbit coupling, which would split I 5p.", "The remaining notes are on the crystal's structure and ground state.", "Few compounds of Pa have been made, so a missing competing phase is likelier than usual."], "caution": "Some of these results are doubtful; see the notes after them.", "structure": {"cell": {"a": 14.373, "b": 11.777, "c": 6.663, "beta": 105.86}, "sites": [["K", "4i", 0.29, 0, 0.9077], ["Pa", "2a", 0, 0, 0], ["I", "4i", 0.182, 0, 0.344], ["I", "4i", 0.4919, 0, 0.7384], ["I", "8j", 0.0864, 0.1785, 0.8002]], "relaxed_in": "r²SCAN+rVV10", "starting_structure": "a calculated one from the Alexandria database"}, "values": {"filled_shells": {"K 3p": {"electrons_per_atom": 6.0, "centre_eV": -14.16, "lower_mark_eV": -14.2, "upper_mark_eV": -14.1}, "Pa 6d": {"electrons_per_atom": 2.8, "centre_eV": null, "lower_mark_eV": null, "upper_mark_eV": -2.8}, "Pa 5f": {"electrons_per_atom": 1.7, "centre_eV": -2.31, "lower_mark_eV": -2.8, "upper_mark_eV": -1.5}, "I 5p": {"electrons_per_atom": 5.2, "centre_eV": -2.57, "lower_mark_eV": -3.8, "upper_mark_eV": -1.4}}, "states_at_the_fermi_level_per_eV_per_atom": 0.22, "mean_states_per_eV_per_atom_in_ranges_from_the_fermi_level": {"−1.5 to 0 eV": 0.28, "−0.3 to 0 eV": 0.079, "0 to 0.3 eV": 0.62, "0 to 1.5 eV": 0.91}, "shares_at_the_fermi_level_percent": {"Pa 5f": 59, "I 5p": 39, "the rest": 2}, "states_at_the_fermi_level_per_eV_per_atom_of_its_element": {"Pa 6d": 0.0, "Pa 5f": 1.43, "I 5p": 0.12}}, "ground_state": {"method": "r²SCAN+rVV10", "program": "our DFT code", "energy_above_hull_meV_per_atom": 76, "magnetic_order": "none"}, "notes_on_the_results": {"notes": ["Part of Pa 6d lies far down, among the s bands, which pull its lower mark down to −13.0 eV, and can pull its centre too, which comes out at −4.65 eV, so neither is given as a value.", "Averaged over about 0.1 eV, the curve that gives the ranges' means has 0.121 at its own Fermi level, so the figures at the Fermi level depend much on how the states are smeared and sampled.", "Within 1.5 eV of the Fermi level the density of states, per eV and atom and averaged over about 0.1 eV, is highest (2.75) at +0.40 eV. It stays above half of that from +0.28 to +0.78 eV. Within 1.5 eV of the Fermi level it is lowest (0.001) at the upper end of that range.", "The remaining notes are on the crystal's structure and ground state.", "In our runs, under 1% of the halogen-rich crystals that began from a measured structure were metals without moments. So the real crystal may distort, split its valences or take moments, and have a gap, though HSE06 seldom opened one in such a metal's own structure."]}, "run_times": {"this_property": ["Our DFT code, r²SCAN+rVV10 single point with density of states (11 atoms, 96 k-points, 640-point k-mesh for the density of states): 2.2 min on 16 vCPUs (Intel Xeon)."]}}